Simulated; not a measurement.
{"material": "amorphous SiO₂/largely crystalline HfO₂ with an oxide layer of 75% Ta and 25% In", "family": "dipole layers between amorphous silica and largely crystalline hafnia", "design": {"dopant": "In", "codopant": "Ta", "share": 75}, "added_cations_1e14_per_cm2": {"In": 1.81, "Ta": 5.44}, "method": "Learned potentials made this structure. NEP89 quenched the two films, and PET-MAD relaxed them, and then, with every mass set to 25 u, melted the middle of the stack at 5000 K, held it at 3200 K for 4.5 ps, cooled it to 1400 K in 9 ps and then to 100 K, and relaxed it. r²SCAN at 500 eV (PAW, Γ point, dipole correction) then relaxed it for up to 12 steps, towards 0.12 eV/Å. Atoms tagged 0 stayed where the potentials put them, and those tagged 2 moved as one body. The undoped stacks' and crystalline oxides' values were calculated beforehand in the DFT code, with the same PAW files. A threshold shift is the vacuum step of a blank, which is the same stack with a layer of HfO₂, less this stack's.", "check_against_measurements": "This method missed its check: for six elements, differences between mean shifts were 0.32 V off, where 0.25 was allowed and predicting no change gives 0.44. That supports a large change's direction, and not its size. The other quantities are unchecked. No measured shift was compared for In.", "limits": "There is no silicon channel, gate metal or fixed charge, and the layer was put at the interface by hand. The potentials have no explicit long-range electrostatics. PET-MAD's energies favour large dipoles more than r²SCAN's do, so it probably exaggerates differences between layers. The slab's free faces can set its gap. The melt's height is fixed by an assumed volume for each oxide, which the added thickness mostly repeats.", "note": "This is one small glass. Its step scatters from glass to glass by 0.6 to 1.2 V, depending on the layer, so only the mean of many is a prediction. A state's shares are as the DFT code divides it among the atoms, and another division would give other shares.", "zero_of_the_shifts": "The blank only adds HfO₂ to HfO₂, which should shift nothing, yet its vacuum step lies 0.26 ± 0.05 V from that of the stack with no layer, for an unknown cause. So the zero of these shifts is unsure by about that much, and those from the blank were mostly more negative than the measured ones. This layer's mean shift is negative from the blank and positive from the stack with no layer, so the calculation doesn't show which way it moves a threshold.", "threshold_shift_of_all_cells_V": {"mean": -0.148, "standard_error": 0.063, "cells": 125, "mean_from_the_stack_with_no_layer": 0.108}, "r2SCAN": {"vacuum_step_hafnia_less_silica_eV": -1.763, "slab_gap_eV": 3.76, "highest_filled_state_shares": {"O": 0.95, "Si": 0.0, "Hf": 0.03, "Ta": 0.02, "In": 0.0}, "lowest_empty_state_shares": {"O": 0.46, "Si": 0.01, "Hf": 0.09, "Ta": 0.21, "In": 0.24}, "threshold_shift_V": -0.092, "largest_force_left_eV_per_angstrom": 0.103, "dopants": {"In": {"effective_coordination_number": 4.7, "oxygen_bond_angstrom": 2.113, "share_of_its_oxygens_on_Si": 0.1, "share_of_its_oxygens_on_Hf": 0.8}, "Ta": {"effective_coordination_number": 5.06, "oxygen_bond_angstrom": 1.942, "share_of_its_oxygens_on_Si": 0.14, "share_of_its_oxygens_on_Hf": 0.71}}, "Si_O_Si_bridges": 45, "oxygens_on_one_Si": 6, "O_O_bonds": 0}, "structure_from_the_learned_potentials": {"cell_angstrom": [10.5, 10.5, 30.0], "elements": "O O O O O O O O O O Si O O Si O Si O Si Si Si O O Si O Si Si O O O O O O O O O Si Si Si Si O O O O Si Si Si Si O O O O O O Si O Si Si Si O Si Si O O O Si O O O O O O O Hf O O Hf O O O Hf Hf O Hf O Hf Hf Hf Hf O Hf O O Hf O O O Hf Hf Hf O O O O O O O O O O O O Hf Hf O Hf Hf O O O Hf O O Hf O O O O O Hf O O O O O O Hf O O Hf O O O O Hf O O Ta In O O O O In O O Ta O O O O O O Ta O O O Ta O Ta Ta", "tags": "00000010100110011001011100111000000101111111001101010010101110101011111111121122221111221121212211222221111222121122121111112121212212212211222211111111111111111111111111", "positions_angstrom": [[5.554, 1.892, 6.47], [6.562, 4.452, 5.962], [10.26, 9.547, 7.908], [0.335, 1.472, 9.026], [4.855, 10.169, 7.835], [3.696, 0.195, 5.494], [9.715, 4.542, 11.679], [0.95, 10.071, 5.581], [1.354, 9.066, 12.822], [6.982, 8.707, 7.936], [5.445, 3.518, 6.764], [2.568, 0.598, 11.903], [5.062, 1.082, 11.485], [2.313, 3.588, 6.398], [0.058, 5.784, 8.173], [3.473, 7.298, 9.891], [1.612, 2.328, 17.448], [0.138, 5.9, 6.559], [1.889, 1.726, 8.63], [5.365, 7.924, 13.79], [4.656, 7.613, 8.74], [2.164, 6.975, 8.997], [1.995, 9.62, 11.431], [7.959, 3.735, 9.888], [2.177, 0.62, 5.954], [10.296, 10.442, 9.236], [7.271, 4.386, 12.435], [0.905, 0.336, 14.879], [8.521, 2.112, 11.8], [8.821, 9.131, 5.877], [3.919, 3.954, 6.306], [5.776, 3.847, 8.354], [0.394, 7.495, 6.209], [2.238, 0.575, 7.562], [6.264, 9.827, 5.694], [5.783, 10.13, 11.681], [7.304, 8.705, 6.322], [3.58, 1.665, 11.185], [0.959, 6.004, 9.476], [3.078, 3.903, 19.211], [8.941, 0.063, 10.121], [6.33, 5.666, 10.36], [3.146, 8.608, 10.834], [2.698, 4.673, 11.329], [7.601, 5.665, 6.404], [6.919, 4.729, 9.158], [8.679, 0.518, 11.675], [5.084, 9.221, 12.831], [7.612, 5.646, 8.027], [3.623, 5.987, 10.904], [9.173, 5.46, 5.958], [9.877, 0.16, 12.672], [2.057, 3.175, 7.945], [10.387, 9.056, 6.365], [0.913, 9.776, 10.237], [5.102, 0.3, 6.35], [6.838, 5.916, 11.892], [5.566, 8.991, 8.7], [1.597, 4.646, 10.117], [0.277, 9.867, 13.761], [8.396, 3.64, 11.447], [7.103, 7.134, 5.867], [5.769, 6.7, 12.778], [1.957, 2.213, 5.532], [9.778, 6.165, 11.904], [1.336, 4.87, 6.048], [5.831, 9.412, 10.23], [8.247, 6.735, 11.843], [3.539, 3.267, 11.492], [0.122, 6.754, 10.658], [3.099, 1.568, 9.66], [7.308, 10.337, 12.167], [6.739, 5.779, 20.303], [10.203, 4.36, 18.644], [8.404, 7.06, 20.849], [1.385, 7.224, 22.974], [7.134, 6.723, 18.626], [9.213, 7.786, 16.64], [8.385, 5.859, 24.45], [10.135, 4.56, 24.078], [4.888, 1.975, 22.977], [4.888, 5.856, 24.446], [8.287, 3.147, 19.011], [8.461, 9.717, 20.1], [1.473, 8.363, 19.076], [10.11, 5.738, 20.349], [6.633, 9.808, 24.076], [6.638, 4.563, 24.077], [6.878, 1.533, 18.684], [6.785, 0.425, 20.392], [6.634, 8.336, 22.684], [0.178, 9.901, 18.389], [1.384, 1.974, 22.978], [4.768, 7.8, 17.327], [1.384, 8.664, 24.499], [8.383, 0.606, 24.453], [1.184, 3.748, 14.263], [10.102, 0.39, 20.258], [10.133, 9.81, 24.077], [3.136, 3.085, 22.692], [10.135, 3.086, 22.69], [8.382, 8.665, 24.496], [4.889, 3.416, 24.503], [3.102, 3.091, 14.632], [3.709, 5.24, 16.246], [0.818, 5.111, 15.55], [4.901, 1.489, 20.854], [4.882, 0.606, 24.448], [10.135, 8.335, 22.687], [3.135, 8.337, 22.686], [4.827, 6.423, 20.713], [8.385, 7.224, 22.971], [3.004, 0.258, 20.49], [3.625, 0.839, 18.683], [4.884, 7.224, 22.972], [3.136, 4.56, 24.079], [1.47, 1.78, 20.591], [1.386, 5.855, 24.447], [1.468, 7.038, 20.819], [8.441, 8.13, 18.685], [5.079, 2.793, 17.018], [6.683, 8.283, 14.708], [2.97, 5.719, 20.236], [1.24, 4.518, 20.62], [8.386, 3.417, 24.503], [1.215, 9.721, 20.675], [10.132, 5.807, 22.491], [1.475, 7.484, 15.873], [8.385, 1.973, 22.978], [9.734, 3.232, 14.262], [1.384, 3.413, 24.506], [3.128, 0.558, 22.492], [8.363, 1.755, 20.843], [3.135, 5.809, 22.492], [10.131, 0.557, 22.493], [6.711, 1.367, 16.547], [4.885, 8.664, 24.5], [6.632, 0.558, 22.492], [7.959, 3.862, 15.0], [5.814, 9.505, 19.446], [1.382, 0.605, 24.451], [6.637, 5.808, 22.489], [6.638, 3.086, 22.689], [3.134, 9.811, 24.077], [9.763, 8.771, 14.488], [3.385, 8.963, 19.746], [4.522, 9.525, 18.038], [4.746, 2.695, 19.037], [6.282, 2.431, 14.878], [7.998, 3.113, 16.901], [8.092, 0.419, 15.339], [2.603, 9.21, 17.357], [1.343, 0.36, 16.864], [9.994, 1.934, 18.975], [10.4, 6.539, 13.336], [8.095, 9.089, 15.628], [8.479, 4.535, 20.48], [1.886, 4.769, 12.719], [4.105, 7.576, 14.736], [6.319, 4.001, 19.438], [7.553, 9.48, 17.382], [8.706, 5.666, 15.305], [10.283, 6.707, 15.239], [10.236, 7.224, 18.959], [6.068, 4.886, 14.928], [2.572, 6.659, 18.422], [3.252, 7.027, 16.43], [5.203, 0.052, 16.625], [1.134, 3.149, 19.076], [4.714, 3.724, 15.436]]}, "structure_after_r2SCAN": {"cell_angstrom": [10.5, 10.5, 30.0], "elements": "O O O O O O O O O O Si O O Si O Si O Si Si Si O O Si O Si Si O O O O O O O O O Si Si Si Si O O O O Si Si Si Si O O O O O O Si O Si Si Si O Si Si O O O Si O O O O O O O Hf O O Hf O O O Hf Hf O Hf O Hf Hf Hf Hf O Hf O O Hf O O O Hf Hf Hf O O O O O O O O O O O O Hf Hf O Hf Hf O O O Hf O O Hf O O O O O Hf O O O O O O Hf O O Hf O O O O Hf O O Ta In O O O O In O O Ta O O O O O O Ta O O O Ta O Ta Ta", "tags": "00000010100110011001011100111000000101111111001101010010101110101011111111121122221111221121212211222221111222121122121111112121212212212211222211111111111111111111111111", "positions_angstrom": [[5.554, 1.892, 6.47], [6.562, 4.452, 5.962], [10.26, 9.547, 7.908], [0.335, 1.472, 9.026], [4.855, 10.169, 7.835], [3.696, 0.195, 5.494], [9.756, 4.607, 11.577], [0.95, 10.071, 5.581], [1.45, 9.108, 12.783], [6.982, 8.707, 7.936], [5.445, 3.518, 6.764], [2.62, 0.638, 11.863], [5.115, 1.145, 11.425], [2.313, 3.588, 6.398], [0.058, 5.784, 8.173], [3.476, 7.308, 9.878], [1.649, 2.557, 17.054], [0.138, 5.9, 6.559], [1.889, 1.726, 8.63], [5.402, 7.975, 13.667], [4.656, 7.613, 8.74], [2.193, 6.976, 8.951], [2.052, 9.662, 11.379], [7.979, 3.734, 9.842], [2.177, 0.62, 5.954], [10.296, 10.442, 9.236], [7.351, 4.412, 12.389], [1.007, 0.494, 14.733], [8.588, 2.146, 11.737], [8.821, 9.131, 5.877], [3.919, 3.954, 6.306], [5.776, 3.847, 8.354], [0.394, 7.495, 6.209], [2.238, 0.575, 7.562], [6.264, 9.827, 5.694], [5.824, 10.195, 11.635], [7.304, 8.705, 6.322], [3.623, 1.712, 11.147], [0.987, 6.022, 9.445], [3.156, 3.935, 18.988], [8.929, 0.058, 10.088], [6.331, 5.659, 10.347], [3.183, 8.65, 10.773], [2.69, 4.686, 11.328], [7.601, 5.665, 6.404], [6.919, 4.729, 9.158], [8.714, 0.551, 11.631], [5.099, 9.301, 12.775], [7.612, 5.646, 8.027], [3.59, 6.026, 10.932], [9.173, 5.46, 5.958], [9.954, 0.201, 12.573], [2.057, 3.175, 7.945], [10.387, 9.056, 6.365], [0.935, 9.793, 10.219], [5.102, 0.3, 6.35], [6.882, 5.942, 11.848], [5.566, 8.991, 8.7], [1.602, 4.667, 10.107], [0.379, 9.956, 13.668], [8.466, 3.668, 11.378], [7.103, 7.134, 5.867], [5.788, 6.76, 12.656], [1.957, 2.213, 5.532], [9.814, 6.223, 11.817], [1.336, 4.87, 6.048], [5.867, 9.439, 10.212], [8.278, 6.774, 11.794], [3.588, 3.313, 11.432], [0.152, 6.828, 10.586], [3.12, 1.586, 9.633], [7.344, 10.39, 12.145], [6.794, 5.817, 20.009], [10.261, 4.467, 18.345], [8.456, 7.115, 20.553], [1.461, 7.266, 22.679], [7.182, 6.756, 18.336], [9.213, 7.782, 16.452], [8.461, 5.9, 24.155], [10.211, 4.601, 23.784], [4.963, 2.017, 22.682], [4.963, 5.897, 24.151], [8.336, 3.198, 18.73], [8.572, 9.783, 19.826], [1.552, 8.415, 18.812], [10.173, 5.802, 20.055], [6.709, 9.849, 23.781], [6.714, 4.604, 23.782], [6.945, 1.573, 18.428], [6.889, 0.452, 20.107], [6.71, 8.377, 22.389], [0.372, 10.04, 18.128], [1.46, 2.015, 22.683], [4.853, 7.768, 17.129], [1.46, 8.706, 24.204], [8.459, 0.648, 24.159], [1.22, 3.622, 14.265], [10.21, 0.46, 19.964], [10.209, 9.851, 23.782], [3.212, 3.126, 22.398], [10.211, 3.127, 22.396], [8.458, 8.706, 24.201], [4.964, 3.457, 24.208], [3.209, 2.998, 14.409], [3.725, 5.205, 16.022], [0.802, 5.076, 15.441], [4.961, 1.506, 20.547], [4.958, 0.648, 24.154], [10.211, 8.376, 22.392], [3.211, 8.378, 22.392], [4.9, 6.479, 20.445], [8.46, 7.265, 22.677], [3.063, 0.31, 20.196], [3.595, 0.868, 18.34], [4.96, 7.265, 22.677], [3.212, 4.601, 23.784], [1.532, 1.833, 20.286], [1.462, 5.896, 24.152], [1.545, 7.074, 20.542], [8.473, 8.175, 18.436], [5.157, 2.777, 16.777], [6.73, 8.286, 14.574], [3.052, 5.748, 19.979], [1.285, 4.565, 20.323], [8.462, 3.458, 24.209], [1.293, 9.758, 20.428], [10.208, 5.848, 22.196], [1.512, 7.449, 15.748], [8.461, 2.014, 22.684], [9.774, 3.219, 14.088], [1.46, 3.455, 24.212], [3.204, 0.599, 22.198], [8.444, 1.809, 20.552], [3.211, 5.85, 22.198], [10.207, 0.599, 22.199], [6.795, 1.361, 16.297], [4.961, 8.705, 24.205], [6.708, 0.599, 22.198], [7.982, 3.889, 14.744], [5.918, 9.524, 19.178], [1.458, 0.646, 24.156], [6.713, 5.849, 22.194], [6.714, 3.128, 22.395], [3.21, 9.852, 23.782], [9.887, 8.855, 14.398], [3.473, 9.015, 19.487], [4.612, 9.499, 17.775], [4.799, 2.717, 18.766], [6.337, 2.437, 14.632], [8.054, 3.123, 16.65], [8.125, 0.449, 15.029], [2.717, 9.194, 17.071], [1.633, 0.497, 16.682], [10.083, 2.026, 18.688], [10.489, 6.627, 13.213], [8.176, 9.137, 15.396], [8.543, 4.595, 20.189], [1.859, 4.684, 12.716], [4.125, 7.594, 14.569], [6.37, 4.036, 19.17], [7.698, 9.625, 17.156], [8.723, 5.687, 15.053], [10.325, 6.69, 15.097], [10.303, 7.334, 18.715], [6.091, 4.913, 14.703], [2.648, 6.682, 18.198], [3.305, 6.999, 16.227], [5.289, 0.039, 16.376], [1.179, 3.244, 18.763], [4.777, 3.7, 15.195]]}, "run_times": ["melt and quench of 2 cells with the learned potential PET-MAD, 64 runs (170 atoms): 2,376 to 5,275 s each on 4 vCPUs (AMD EPYC, Intel Xeon).", "r²SCAN relaxation, 128 runs (170 atoms): 103 to 959 s each on 16 vCPUs (AMD EPYC, Intel Xeon).", "HSE06 single point, 4 runs (170 atoms): 453 to 756 s each on 16 vCPUs (AMD EPYC, Intel Xeon)."]}